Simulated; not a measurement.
{"material": "amorphous C₅₂H₄₈ at 1.693 g/cm³", "nominal_atomic_percent": {"C": 52.0, "H": 48.0}, "how_its_cells_were_made": "Learned potentials (NEPs) cooled 6 melts of about 150 atoms (starting temperature 3900 to 4000 K) at 8.8 to 35 K/ps, at the stated density. Of several coolings of each, the amorphous one of lowest energy was annealed by the learned potential PET-MAD. The amorphous ones were 6 from NEP89. VASP, in r²SCAN+rVV10 without spin, then relaxed each glass's atoms at 0 K. Springs hindered gas molecules from forming while it was hot. The density is an input. So fast a quench leaves far more dangling bonds than a real film has, and the composition may really crystallise or unmix.", "remarks": ["Some of these results are doubtful; see the notes after them."], "cell": "Number 6 of 6. One cell's values scatter about the glass's.", "atoms_in_the_cell": {"C": 78, "H": 72}, "structure": {"method": "A learned potential's quench, last relaxed in r²SCAN+rVV10 by our DFT code.", "cubic_cell_side_angstrom": 9.967, "positions_angstrom": {"C": [[9.57, 0.23, 7.71], [2.41, 3.65, 3.87], [9.22, 9.12, 2.77], [8.27, 5.58, 2.13], [8.77, 4.3, 2.66], [1.28, 4.88, 1.73], [2.04, 8.88, 7.09], [8.24, 3.95, 4.05], [3.7, 1.62, 1.32], [1.69, 7.85, 1.32], [0.72, 8.82, 4.86], [9.58, 2.87, 8.7], [0.33, 2.73, 4.58], [4.84, 6.63, 9.65], [8.09, 5.76, 7.58], [6.0, 9.57, 5.01], [7.22, 0.46, 6.98], [2.03, 0.2, 7.8], [5.14, 4.7, 2.92], [9.54, 9.0, 5.66], [5.74, 7.28, 8.65], [4.9, 0.73, 1.29], [0.88, 2.21, 8.5], [8.42, 0.97, 7.6], [8.64, 1.49, 3.47], [9.46, 9.77, 1.4], [2.71, 6.3, 7.01], [9.59, 8.77, 7.14], [8.33, 3.17, 1.77], [7.24, 9.85, 5.77], [8.31, 0.76, 1.13], [2.97, 0.14, 5.1], [8.41, 2.37, 8.0], [2.24, 4.38, 8.56], [8.48, 1.87, 2.11], [8.2, 6.7, 3.1], [0.42, 5.65, 6.37], [4.64, 2.75, 8.51], [0.84, 0.87, 8.07], [7.43, 3.28, 7.73], [1.03, 3.66, 3.83], [3.23, 0.79, 8.14], [2.39, 1.5, 4.94], [2.57, 7.38, 3.63], [3.14, 2.56, 4.35], [3.6, 6.82, 5.86], [1.05, 1.7, 5.16], [8.81, 2.61, 4.48], [7.44, 4.64, 8.42], [2.11, 2.88, 8.59], [0.89, 7.98, 7.48], [8.11, 4.52, 9.77], [2.89, 4.83, 7.26], [8.15, 5.79, 0.66], [5.55, 8.11, 4.97], [0.56, 8.65, 3.47], [4.61, 9.27, 1.67], [9.18, 5.2, 6.76], [5.73, 6.74, 7.23], [5.09, 2.93, 7.1], [9.45, 3.92, 9.52], [8.68, 0.17, 3.75], [2.7, 7.62, 4.98], [6.36, 3.08, 6.75], [4.87, 7.6, 6.25], [3.28, 2.13, 8.49], [8.06, 8.08, 2.53], [4.5, 2.47, 3.99], [7.1, 6.42, 6.63], [1.61, 8.01, 2.81], [1.24, 6.71, 6.78], [6.53, 8.29, 9.04], [7.41, 3.5, 0.66], [8.47, 9.6, 5.08], [2.08, 8.89, 5.51], [0.37, 4.64, 2.92], [5.25, 3.36, 3.21], [2.49, 1.27, 1.74]], "H": [[6.46, 3.9, 1.03], [0.75, 7.47, 0.9], [7.2, 8.79, 8.37], [6.08, 2.87, 2.72], [9.05, 6.67, 3.79], [4.83, 8.03, 4.15], [0.32, 4.25, 0.1], [7.36, 6.47, 3.76], [7.16, 3.98, 4.04], [3.74, 0.18, 5.87], [4.65, 3.68, 9.09], [1.26, 4.84, 8.6], [3.81, 6.98, 9.54], [4.35, 2.8, 6.32], [5.34, 2.09, 9.02], [6.92, 5.76, 5.78], [2.81, 4.75, 9.41], [7.36, 0.24, 1.26], [8.69, 8.26, 7.46], [9.49, 9.01, 0.62], [2.53, 4.22, 6.42], [0.84, 5.55, 1.0], [4.56, 5.38, 3.52], [4.96, 1.5, 4.11], [8.58, 4.72, 4.74], [7.92, 8.02, 1.45], [1.88, 8.8, 0.81], [0.94, 7.81, 8.57], [8.96, 4.2, 6.41], [4.16, 0.23, 8.04], [6.5, 8.65, 0.09], [4.59, 8.49, 6.81], [3.87, 2.65, 1.01], [2.18, 5.36, 2.07], [3.92, 5.93, 5.3], [4.04, 9.2, 2.59], [0.48, 0.95, 5.66], [7.15, 8.53, 2.92], [5.79, 5.16, 2.19], [8.46, 6.52, 8.27], [3.22, 6.64, 3.17], [3.48, 9.87, 4.17], [0.32, 5.58, 3.46], [7.15, 2.6, 0.1], [0.95, 4.93, 5.75], [6.39, 4.89, 8.59], [3.0, 6.78, 7.95], [5.52, 8.7, 1.82], [5.14, 6.84, 0.71], [2.29, 0.29, 2.15], [4.03, 8.79, 0.88], [1.58, 3.94, 1.26], [5.66, 1.16, 1.94], [6.59, 3.06, 5.7], [7.26, 6.38, 0.45], [4.81, 5.54, 9.53], [5.35, 0.75, 0.29], [6.38, 7.48, 4.68], [6.15, 9.92, 3.99], [8.41, 2.3, 5.45], [8.36, 1.11, 0.11], [2.97, 8.43, 7.38], [5.23, 0.22, 5.45], [2.48, 7.16, 1.05], [0.42, 0.36, 1.36], [2.96, 4.39, 3.33], [7.58, 7.31, 6.22], [1.67, 1.98, 1.76], [3.96, 4.65, 7.28], [8.97, 6.47, 0.33], [6.27, 0.71, 7.43], [5.23, 5.78, 7.29]]}}, "density": {"method": "It's an input.", "g_per_cm3": 1.69}, "pressure": {"method": "The static pressure at that density, in r²SCAN+rVV10 by our DFT code.", "known_error": "It was within 1.5 GPa of VASP's in 19 films. It depends on the quench, and isn't a prediction of a deposited film's stress.", "gpa": 6.8}, "thermal_conductivity": {"method": "Calculated by the harmonic theory of Allen and Feldman, in r²SCAN+rVV10 without spin, by our plane-wave PAW DFT code. That relaxed the cell's atoms again at its volume, to 0.003 eV/Å, and found its force constants by perturbation theory, at 500 eV and the k-point (¼, ¼, ¼). They were interpolated to 4×4×4 wavevectors. The long-ranged forces of the Born charges are left out in this cell, where the filled and empty levels at that k-point, which may be a defect's, lie within 0.5 eV, and the levels there are smeared by 0.05 eV. A mode's diffusivity sums its couplings to the others by the heat flux, and we gave that sum's delta function a Gaussian's standard deviation of 2.4 meV, which is four spacings of the lower half of the modes. The modes have Bose–Einstein statistics, and the structure is frozen at every temperature. Anharmonicity, the long free paths of sound waves, any electrons' heat and a film's interfaces are left out.", "known_error": "It failed its check, and can read far too low. For 17 films of silicon nitride, silicon and carbon at room temperature, it gave a median 0.7 of the measured value, and 0.4 to 1.0 for eight in ten. It told them apart no better than one constant does. Hydrogenated silicon came out at a third of the measured value, and a bulk diamond-like carbon at under a tenth. Three carbon films read 0.8 to 1.5 at room temperature, and 0.4 to 0.9 at 100 K.", "at_300_k_w_per_m_k": 0.808, "along_x_y_and_z_at_300_k_w_per_m_k": [0.881, 0.97, 0.573], "by_temperature_w_per_m_k": {"100 K": 0.32, "150 K": 0.482, "200 K": 0.613, "250 K": 0.72, "300 K": 0.808, "400 K": 0.941, "500 K": 1.03, "600 K": 1.1}}, "notes_on_the_results": {"remarks": ["The cells together hold free molecules, which a real film might lose: 1 C4H8."]}, "run_times": ["r²SCAN+rVV10 relaxation, perturbation theory and Allen–Feldman sums in our DFT code (150 atoms): 674 s on 16 vCPUs (AMD EPYC)."]}